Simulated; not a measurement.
{"formula": "Mg4N2S", "space_group": "Cmcm", "property": "refractive index and optical absorption", "method": {"name": "r²SCAN by independent particles, moved to HSE06's gap, without excitons, local fields, phonons or spin–orbit coupling", "program": "dft", "known_error": "In our tests on 54 crystals with direct gaps over 1.2 eV, it missed the refractive index measured below the gap by 3% on average, while Abbe numbers were about a quarter too high, and absorption near the edge was often only half the measured."}, "notes": ["The onsets share the error of HSE06's gap. In our tests on 150 semiconductors to which it gave 1 to 4 eV, HSE06 missed the measured gap by 0.3 eV on average, and was up to about 1 eV too narrow in ionic ones.", "The remaining notes are on the crystal's structure and ground state.", "The gap in r²SCAN is typically 20 to 30% too narrow, by our tests."], "values": {"refractive_index_at_long_wavelengths": 2.3, "electronic_permittivity": 5.29, "refractive_index_at_589_nm": 2.44, "refractive_index_at_589_nm_by_polarisation": {"along a": 2.45, "along b": 2.41, "along c": 2.47}, "birefringence_at_long_wavelengths": 0.064, "birefringence_at_589_nm": 0.057, "abbe_number": null, "onset_of_direct_absorption_at_1_per_μm_eV": 2.65, "onset_above_band_gap_eV": 0.19, "onset_of_direct_absorption_at_10_per_μm_eV": 3.31, "direct_absorption_at_589_nm_per_μm": 0, "efficiency_of_an_ideal_solar_cell_0.5_μm_thick_by_direct_absorption_percent": 8.8}, "structure": {"cell": {"a": 3.268, "b": 10.773, "c": 10.532}, "sites": [["Mg", "4a", 0, 0, 0], ["Mg", "4c", 0, 0.4393, 0.25], ["Mg", "8f", 0, 0.2591, 0.5992], ["N", "8f", 0, 0.3661, 0.0694], ["S", "4c", 0, 0.1123, 0.25]], "relaxed_in": "r²SCAN", "starting_structure": "a calculated one from the Alexandria database"}, "ground_state": {"method": "r²SCAN", "program": "dft", "energy_above_hull_meV_per_atom": 103, "magnetic_order": "none"}, "notes_on_the_results": {"notes": ["Every transition is moved up by 0.47 eV, which makes the least direct gap 2.60 eV, as in HSE06. The band gap in HSE06 is 2.46 eV, and without phonons nothing is absorbed between the two.", "The transition across r²SCAN's least direct gap, at Γ, is allowed: its Kane energy 2|p|²/m is 5.45 eV, as a mean over polarisations (8.4 along a, 7.9 along b and 0.00 along c). That is summed over the 3 transitions within about 0.03 eV of the lowest.", "Some polarisation reaches 1 per μm at 2.63 eV, and at 3.11 eV all of them do, a spread of 0.49 eV. By axis, it is first reached at 2.63 eV along a, 2.63 eV along b and 3.11 eV along c.", "Up to 10 eV, the mean ε₂, smoothed by 0.1 eV, has peaks of 3.0 at 3.8 eV, 6.8 at 6.2 eV and 9.2 at 7.5 eV.", "The mean index rises by 0.1603 from 656 to 486 nm, for an Abbe number of 9.0, which doesn't count, since the crystal absorbs at or near those wavelengths.", "Sunlight (AM1.5G) offers 6.7 mA/cm² above the band gap of 2.46 eV, of which a film 500 nm thick on a mirror, with no reflection at its front, absorbs 4.5 by direct transitions. With only the radiative loss of a perfect absorber with that gap, a film's efficiency would be 8.8%."]}, "run_times": {"this_property": ["HSE06 single point with band energies (14 atoms, 96 k-points, bands at 3 k-points): 24 s on 16 vCPUs (AMD EPYC).", "r²SCAN single point with independent-particle optics (14 atoms, 96 k-points, 97 bands, k·p interpolation between the k-points): 45 s on 4 vCPUs (AMD EPYC).", "r²SCAN single point with independent-particle optics (14 atoms, 96 k-points, 1 k-point for the optics, 21 empty bands): 12 s on 4 vCPUs (AMD EPYC).", "Together these used 10 vCPU-minutes."]}}